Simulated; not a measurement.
{"formula": "BaGa2As2O7", "space_group": "R32", "property": "Seebeck coefficient against doping and temperature", "of": {"carriers": "electrons"}, "method": {"name": "Boltzmann equation at a constant relaxation time, on r²SCAN's bands with spin–orbit coupling", "program": "The DFT code and BoltzTraP2 26.3.1", "known_error": "In our only tests with gaps over 1 eV in r²SCAN, on three oxides and TiCoSb, whose gaps reach 2.2 eV, it fell short of all 14 measured coefficients, typically by a third. Our checks add no k-points between the lines that a note describes, so a value can occasionally be off by several times what they show, above all where many bands cross near an edge, as in a supercell."}, "notes": ["Each mass is that of one parabolic band with as many electrons and the same conductivity or Seebeck coefficient.", "The values without an axis are for grains of all orientations side by side.", "While one sign of carrier conducts, the coefficient depends on how the relaxation time changes with energy, and not on its length. The second set of values has scattering in proportion to the density of states, which in doped crystals missed measurements by more, nearly always falling short, and sometimes had the wrong sign.", "The highest power factor is sought among the dopings of 10¹⁷ to 10²¹ per cm³ that give the coefficient the carriers' own sign, and leave the Fermi level within 0.5 eV of the gap.", "Doping only moves the Fermi level in the static crystal's bands, which is crude at 10²¹ per cm³. Phonon drag and polarons are left out, and whether the crystal can be so doped or so heated isn't calculated.", "The remaining notes are on the crystal's structure and ground state.", "The gap in r²SCAN is typically 20 to 30% too narrow, by our tests."], "values": {"net_doping_per_cm3": [1e+18, 1e+19, 1e+20, 1e+21], "seebeck_coefficient_microvolt_per_K": {"300 K": [-671, -472, -275, -87], "600 K": [-727, -529, -330, -133], "900 K": [-754, -555, -356, -155]}, "seebeck_coefficient_with_scattering_by_density_of_states_microvolt_per_K": {"300 K": [-655, -457, -259, -69], "600 K": [-711, -513, -314, -119], "900 K": [-742, -544, -345, -147]}, "seebeck_coefficient_by_axis_microvolt_per_K": {"a": {"300 K": [-669, -471, -273, -84], "600 K": [-725, -526, -328, -130], "900 K": [-751, -553, -354, -154]}, "c": {"300 K": [-688, -490, -293, -114], "600 K": [-752, -554, -356, -156], "900 K": [-772, -573, -374, -170]}}, "conductivity_over_relaxation_time_1e18_per_ohm_m_s": {"300 K": [0.015, 0.15, 1.5, 13], "600 K": [0.013, 0.13, 1.3, 11], "900 K": [0.011, 0.11, 1.1, 9.6]}, "conductivity_over_relaxation_time_by_axis_1e18_per_ohm_m_s": {"a": {"300 K": [0.02, 0.2, 2.0, 18], "600 K": [0.017, 0.17, 1.7, 15], "900 K": [0.014, 0.14, 1.4, 13]}, "c": {"300 K": [0.0036, 0.036, 0.36, 3.9], "600 K": [0.0038, 0.038, 0.38, 3.8], "900 K": [0.0036, 0.036, 0.35, 3.4]}}, "fermi_level_above_the_conduction_band_bottom_eV": {"300 K": [-0.15, -0.09, -0.02, 0.07], "600 K": [-0.34, -0.22, -0.1, 0.05], "900 K": [-0.54, -0.37, -0.18, 0.02]}, "conductivity_mass_in_electron_masses": {"300 K": [1.9, 1.9, 1.9, 2.1], "600 K": [2.2, 2.2, 2.2, 2.5], "900 K": [2.6, 2.6, 2.6, 2.9]}, "seebeck_mass_in_electron_masses": {"300 K": [4.0, 3.9, 3.9, 3.1], "600 K": [3.1, 3.1, 3.0, 2.6], "900 K": [2.5, 2.5, 2.5, 2.1]}, "highest_power_factor_over_relaxation_time_1e10_W_per_m_K2_s": {"300 K": 14, "600 K": 22, "900 K": 24}, "doping_at_that_power_factor_per_cm3": {"300 K": 3e+20, "600 K": 6e+20, "900 K": 7e+20}, "seebeck_coefficient_at_that_power_factor_microvolt_per_K": {"300 K": -171, "600 K": -182, "900 K": -193}, "gap_of_these_bands_eV": 4.53}, "structure": {"cell": {"a": 5.357, "c": 25.048}, "sites": [["Ba", "3a", 0, 0, 0], ["Ga", "6c", 0, 0, 0.4296], ["As", "6c", 0, 0, 0.2302], ["O", "3b", 0, 0, 0.5], ["O", "18f", 0.019, 0.5953, 0.9336]], "relaxed_in": "r²SCAN", "starting_structure": "a calculated one, made by putting other elements into a structure from the Materials Project or the Crystallography Open Database and relaxing it with the learned potential PET-OMat"}, "ground_state": {"method": "r²SCAN", "program": "dft", "energy_above_hull_meV_per_atom": 0, "magnetic_order": "none"}, "notes_on_the_results": {"notes": ["The bands have a gap of 4.53 eV, against a gap of 4.54 eV without spin–orbit coupling.", "Within 0.3 eV of their bottom, the conduction bands have minima at a point near k = (0.29, 0.36, 1) (2 valleys). Here k is in the reciprocal axes of the conventional cell. Valleys with a barrier of under 15 meV between them count as one. Where two bands cross, the interpolation can make the crossing look like a valley.", "The sums count the calculated bands' states within 1.2 eV of the band edges, with BoltzTraP2's limit on the Fermi function's argument (fd._FD_XMAX) set to 60. For the second set, our script finds the mean squared velocity at each energy in bins of 0.005 meV, on up to eight randomly shifted k-meshes.", "BoltzTraP2 interpolated the bands from 303 k-points that symmetry leaves distinct, and misses further points near the edges by about 1 meV. The crystal's lattice planes lie up to 8.3 Å apart, so each k-point near a band edge was put on a line of 16 across the zone, at right angles to those planes. As a check, the sums were repeated with lines of half as many, and with a Fourier series that is smoother from one line to the next, each time with other random shifts. That changes the given tables of Seebeck coefficients and conductivities by 1% or less, with a coefficient's size taken as at least 86 μV/K and at most 500."]}, "run_times": {"this_property": ["r²SCAN+SOC single point with band energies, 2 runs (12 atoms, 49 k-points): 21 s (bands at 28 k-points) and 84 s (bands at 120 k-points) on 16 vCPUs (Intel Xeon).", "r²SCAN+SOC single point with band energies (12 atoms, 49 k-points, bands at 201 k-points): 2.1 min on 16 vCPUs (Intel Xeon).", "BoltzTraP2, band interpolation and Boltzmann transport, 3 runs (12 atoms, 16 bands): from 34 s (155 irreducible k-points) to 35 s (303 irreducible k-points) on 4 vCPUs (AMD EPYC), summing to 1.7 min.", "BoltzTraP2, band interpolation and search for valleys (12 atoms, 16 bands, 108 irreducible k-points): 3 s on 4 vCPUs (AMD EPYC).", "Together these used 69 vCPU-minutes."]}}